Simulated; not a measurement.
{"formula": "K3Na(SO4)2", "space_group": "P-3m1", "property": "surface energy and band edges", "of": {"face": "(1 1 -2 0)", "termination": "2 O, with K3NaS2O4 at 1.21 Å beneath it as cut"}, "method": {"name": "r²SCAN on a slab, with HSE06 for the band edges that are marked so", "program": "dft", "known_error": "In our tests on ten faces, ionisation energies were on average 0.4 eV off in HSE06 and 0.8 in r²SCAN, and up to 1.1 and 1.7 too low (MgO), and seven faces' affinities 0.3 and 0.4 eV off on average, and up to 0.9 and 1.2; the surface energy is untested."}, "notes": ["The band edges are the crystal's own, and leave out the face's states in the gap.", "The cut breaks 22.4 K–O (2.84 to 3.28 Å) and 5.6 Na–O (2.36 Å) bonds per nm², for the two new faces together.", "The slab is bare and stoichiometric. A learned potential (PET-OMat) chose its cut and starting positions, from which r²SCAN relaxed it, with its middle held. A reconstruction may have been missed.", "The remaining notes are on the crystal's structure and ground state.", "The gap in r²SCAN is typically 20 to 30% too narrow, by our tests."], "caution": "Some of these results are doubtful; see the notes after them.", "structure": {"cell": {"a": 5.661, "c": 7.289}, "sites": [["K", "1a", 0, 0, 0], ["K", "2d", "1/3", "2/3", 0.3257], ["Na", "1b", 0, 0, 0.5], ["S", "2d", "1/3", "2/3", 0.7682], ["O", "2d", "1/3", "2/3", 0.9689], ["O", "6i", 0.191, 0.809, 0.6961]], "relaxed_in": "r²SCAN", "starting_structure": "a measured one from the Crystallography Open Database", "slab": {"atoms": 84, "thickness_A": 17.0, "surface_cell": {"a": 7.29, "b": 9.8, "gamma": 90.0}}}, "values": {"surface_energy_J_per_m2": 0.38, "ionisation_energy_eV": 6.84, "electron_affinity_eV": 0.48, "ionisation_energy_hse06_eV": 7.71, "electron_affinity_hse06_eV": 0.25, "gap_at_face_eV": 5.38, "filled_surface_states_above_valence_top_eV": 0.4, "empty_surface_states_below_conduction_bottom_eV": 0.59, "tensile_surface_stress_averaged_over_directions_N_per_m": 0.1, "outer_atoms_move_out_from_slab_middle_A": {"O": -0.02}}, "ground_state": {"method": "r²SCAN", "program": "dft", "energy_above_hull_meV_per_atom": 0, "magnetic_order": "none"}, "notes_on_the_results": {"notes": ["The lowest of the face's empty states lies only 1.06 eV under the vacuum level, and so may reach well outside the face.", "The gap is wider than any in our tests, so the band edges may be off by more than in those."]}, "run_times": {"this_property": ["The learned potential PET-OMat, first guess at the structure, which DFT may not use (14 atoms): 12 s on 4 vCPUs (AMD EPYC).", "The learned potential PET-OMat, screening and relaxations of candidate slabs, 3 runs (at most 128 atoms): from 3.2 min (1 face) to 14 min (12 faces) on 16 vCPUs (AMD EPYC), summing to 23 min.", "r²SCAN relaxation in a fixed cell, 8 runs (6 k-points, cell with vacuum): from 27 s (56 atoms, 5 steps) to 89 s (140 atoms, 5 steps) on 16 vCPUs (AMD EPYC), summing to 5.9 min.", "r²SCAN single point, 13 runs: from 9 s (28 atoms, 48 k-points) to 63 s (140 atoms, 6 k-points, cell with vacuum) on 16 vCPUs (AMD EPYC), summing to 5.7 min.", "r²SCAN single point, 2 runs: 7 s (14 atoms, 81 k-points) and 17 s (28 atoms, 30 k-points) on 4 vCPUs (AMD EPYC).", "r²SCAN single point with band energies, 4 runs (cell with vacuum): from 68 s (84 atoms, 9 k-points, bands at 17 k-points) to 2.4 min (140 atoms, 6 k-points, bands at 17 k-points) on 16 vCPUs (AMD EPYC), summing to 6.3 min.", "r²SCAN single point with band energies (14 atoms, 36 k-points, bands at 1 k-point): 6 s on 4 vCPUs (AMD EPYC).", "HSE06 single point with band energies (14 atoms, 36 k-points, bands at 2 k-points): 16 s on 16 vCPUs (AMD EPYC).", "HSE06 single point, 4 runs (cell with vacuum): from 59 s (56 atoms, 4 k-points) to 1.9 min (84 atoms, 4 k-points) on 16 vCPUs (AMD EPYC), summing to 6.0 min.", "Together these used 12 vCPU-hours.", "These runs were for 4 cuts of its faces together."]}}